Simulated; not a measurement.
{"material": "amorphous CaSnO₃ on 4H-SiC", "family": "amorphous insulators on GaN and silicon carbide", "design": {"channel": "4H-SiC", "host": "Sn", "guest": "Ca", "share": 0.5, "nitrogen": 0}, "what": "one cell of amorphous CaSnO₃", "formula": "Ca22Sn22O66", "method": "Quenched from the melt with the learned potential PET-MAD, which also gave the vibrations, and relaxed with its cell in r²SCAN (our DFT code). The gap with vibrations is from one snapshot, so its difference from the gap at rest is noisy. A gap is at Γ. It passes over one filled level for every 20 anions, and up to as many empty ones that are spread over fewer than ten atoms. The optical permittivity is from r²SCAN in VASP.", "check_against_measurements": {"summary": "Barriers for holes were compared with 18 photoemission values from three groups, mostly of simple oxides on GaN. A change of insulator within one group's values was 0.63 eV off, against 1.03 eV for predicting no change, but among the metal oxides alone it was hardly better than predicting no change. Barriers for electrons failed the same check (1.6 eV off, no better than no change), and oxynitrides, the interface's own dipole and the other properties are unchecked.", "properties": {"barrier for holes": {"bar": "missed, with an error in a change of 0.63 eV, where 0.5 was allowed and predicting no change gives 1.03", "least_change_taken_as_resolved": "0.65 eV"}}, "failed": {"barrier for electrons": "an error in a change of 1.63 eV, against a bar of 0.50 and 1.60 for predicting no change"}}, "known_limit": "Against 12 measured cases on GaN and SiC, ten of this method's conduction edges were within about 0.8 eV, as often high as low. MgO's was about 3 eV too low, and that of an oxide of Al and Ti 1.5 eV too high. So a change in the barrier for electrons between insulators was no better than predicting none.", "caveats": ["By our own rule, a cell is partly crystallised if its cations' strongest Bragg peak is over half a perfect crystal's. Glassy ones have 0.15 to 0.4 of it, and some lie between.", "The hybrid's gaps of these glasses can miss those of real films by about 2 eV either way. Silica's is 9.9 eV against a measured 8.9 (Afanas'ev and Stesmans, 2000), and MgO's barriers on GaN are 2.3 eV for holes and 0.1 for electrons, against a measured 1.2 and 2.8 (Supardan and colleagues, 2019)."], "quench_ps": 13.8, "partly_crystallised": false, "density_g_cm3": 4.65, "optical_permittivity_zz": 3.474, "gap_ev": {"r2scan": 2.469, "hse06": 3.474, "dielectric_dependent_pbe0": 4.56, "dielectric_dependent_pbe0_with_vibrations": 4.404}, "cations": {"Ca": {"anions_around": 5.818, "median_bond_angstrom": 2.382}, "Sn": {"anions_around": 5.455, "median_bond_angstrom": 2.047}}, "largest_force_left_ev_angstrom": 0.014, "structure_from_learned_potential": {"lattice_angstrom": [[11.85, 0.0, 0.0], [0.0, 11.85, 0.0], [0.0, 0.0, 11.85]], "sites_fractional": [["Ca", 0.5393, 0.2489, 0.5828], ["O", 0.6782, 0.3211, 0.1106], ["O", 0.1291, 0.6494, 0.9854], ["Sn", 0.8916, 0.0783, 0.9278], ["O", 0.1654, 0.7997, 0.4076], ["Sn", 0.3141, 0.2708, 0.7585], ["O", 0.4142, 0.6806, 0.1894], ["O", 0.2718, 0.4542, 0.9899], ["Sn", 0.4894, 0.0004, 0.3745], ["O", 0.6087, 0.0733, 0.2848], ["O", 0.159, 0.5845, 0.2604], ["O", 0.1138, 0.2748, 0.389], ["O", 0.144, 0.6384, 0.5564], ["Sn", 0.2142, 0.8017, 0.5716], ["O", 0.4292, 0.9261, 0.8212], ["Ca", 0.3134, 0.7723, 0.818], ["Sn", 0.5956, 0.9773, 0.8361], ["Sn", 0.6525, 0.4893, 0.0978], ["Sn", 0.1149, 0.4155, 0.2914], ["O", 0.6589, 0.3293, 0.7295], ["Sn", 0.4113, 0.519, 0.8996], ["O", 0.2629, 0.3554, 0.2365], ["O", 0.5113, 0.592, 0.7773], ["Sn", 0.6204, 0.4867, 0.7053], ["O", 0.8494, 0.0418, 0.6018], ["Ca", 0.3569, 0.5681, 0.6083], ["O", 0.2825, 0.5722, 0.7873], ["Ca", 0.7232, 0.7286, 0.8826], ["O", 0.3479, 0.224, 0.6025], ["Sn", 0.5755, 0.4719, 0.4346], ["O", 0.4949, 0.437, 0.5902], ["O", 0.6932, 0.6669, 0.368], ["Sn", 0.5125, 0.7646, 0.0582], ["Ca", 0.8732, 0.2969, 0.0684], ["Sn", 0.5389, 0.7046, 0.305], ["O", 0.505, 0.4435, 0.0209], ["Ca", 0.2552, 0.7511, 0.1018], ["Ca", 0.3856, 0.4868, 0.1805], ["O", 0.2671, 0.1211, 0.0497], ["O", 0.0458, 0.082, 0.4781], ["O", 0.7137, 0.3754, 0.4333], ["O", 0.4369, 0.3606, 0.8237], ["Ca", 0.8465, 0.4769, 0.5173], ["O", 0.6211, 0.8662, 0.9642], ["O", 0.0103, 0.4224, 0.927], ["Sn", 0.8845, 0.5327, 0.8948], ["Ca", 0.6574, 0.2604, 0.2891], ["O", 0.8229, 0.9121, 0.3133], ["O", 0.1757, 0.3569, 0.786], ["O", 0.5301, 0.084, 0.9704], ["Ca", 0.5735, 0.748, 0.568], ["Ca", 0.5862, 0.2655, 0.9171], ["O", 0.6764, 0.5681, 0.5701], ["Ca", 0.9807, 0.5911, 0.1267], ["O", 0.2119, 0.9066, 0.9525], ["O", 0.3916, 0.6807, 0.9659], ["Ca", 0.6411, 0.994, 0.1151], ["O", 0.8025, 0.0937, 0.0725], ["O", 0.032, 0.1674, 0.0073], ["O", 0.4927, 0.8376, 0.409], ["O", 0.842, 0.2331, 0.8751], ["Sn", 0.8243, 0.7652, 0.3889], ["Ca", 0.9159, 0.0254, 0.2088], ["O", 0.5751, 0.5187, 0.2498], ["O", 0.8798, 0.7731, 0.758], ["O", 0.4923, 0.3269, 0.3836], ["Sn", 0.1254, 0.0256, 0.0396], ["O", 0.2069, 0.9697, 0.5953], ["Sn", 0.1511, 0.5157, 0.8784], ["Ca", 0.0312, 0.7936, 0.902], ["O", 0.6315, 0.6427, 0.0303], ["O", 0.5491, 0.0612, 0.5179], ["O", 0.1356, 0.7801, 0.7306], ["O", 0.8951, 0.6802, 0.9704], ["O", 0.4011, 0.8964, 0.0764], ["Ca", 0.7676, 0.1805, 0.7086], ["O", 0.7505, 0.5489, 0.8022], ["Ca", 0.1725, 0.987, 0.367], ["Ca", 0.0049, 0.2825, 0.7794], ["O", 0.6447, 0.8491, 0.7261], ["Ca", 0.7426, 0.0273, 0.4354], ["O", 0.4716, 0.6081, 0.4353], ["Ca", 0.1786, 0.2981, 0.0617], ["O", 0.8187, 0.4829, 0.0484], ["O", 0.5817, 0.115, 0.7409], ["O", 0.598, 0.8204, 0.195], ["O", 0.9484, 0.7017, 0.2874], ["Sn", 0.0707, 0.6503, 0.3946], ["O", 0.0076, 0.5651, 0.7641], ["O", 0.7787, 0.9974, 0.8232], ["Sn", 0.9659, 0.2263, 0.4511], ["O", 0.8521, 0.1738, 0.3418], ["O", 0.3664, 0.7631, 0.6245], ["O", 0.9176, 0.2946, 0.595], ["O", 0.7409, 0.8424, 0.5205], ["Sn", 0.3679, 0.0177, 0.9576], ["O", 0.0239, 0.389, 0.1569], ["O", 0.1014, 0.9848, 0.198], ["Ca", 0.3927, 0.0319, 0.6552], ["O", 0.9758, 0.9469, 0.994], ["O", 0.0116, 0.485, 0.4067], ["Ca", 0.3184, 0.2508, 0.3964], ["O", 0.015, 0.0859, 0.7743], ["O", 0.3146, 0.1173, 0.8185], ["O", 0.9196, 0.6638, 0.5083], ["Sn", 1.0, 0.6995, 0.6569], ["O", 0.3397, 0.0651, 0.3644], ["Sn", 0.801, 0.894, 0.6704], ["Sn", 0.037, 0.0116, 0.6278], ["O", 0.9846, 0.8599, 0.5822]]}, "structure_after_r2scan": {"lattice_angstrom": [[11.48, 0.003, 0.191], [0.003, 11.849, -0.491], [0.191, -0.491, 11.966]], "sites_fractional": [["Ca", 0.5024, 0.2317, 0.5234], ["O", 0.6651, 0.3304, 0.1118], ["O", 0.1189, 0.6672, 0.985], ["Sn", 0.903, 0.084, 0.9295], ["O", 0.1533, 0.7877, 0.4182], ["Sn", 0.3436, 0.2715, 0.7731], ["O", 0.3893, 0.7085, 0.1968], ["O", 0.275, 0.4764, 0.9794], ["Sn", 0.5092, 0.9761, 0.3616], ["O", 0.6275, 0.0774, 0.2958], ["O", 0.1705, 0.566, 0.2713], ["O", 0.1332, 0.2486, 0.3468], ["O", 0.1432, 0.6284, 0.5556], ["Sn", 0.2109, 0.7961, 0.5768], ["O", 0.4269, 0.9579, 0.8329], ["Ca", 0.3097, 0.7887, 0.8253], ["Sn", 0.6038, 0.9883, 0.8566], ["Sn", 0.6414, 0.4986, 0.1059], ["Sn", 0.1175, 0.3989, 0.2757], ["O", 0.6654, 0.3143, 0.6003], ["Sn", 0.4236, 0.5386, 0.8965], ["O", 0.2671, 0.357, 0.1937], ["O", 0.5524, 0.5917, 0.7925], ["Sn", 0.5999, 0.4543, 0.6852], ["O", 0.8493, 0.0474, 0.6249], ["Ca", 0.3313, 0.5625, 0.5957], ["O", 0.2942, 0.5816, 0.7859], ["Ca", 0.6932, 0.718, 0.874], ["O", 0.36, 0.1735, 0.6396], ["Sn", 0.5627, 0.4704, 0.4206], ["O", 0.4634, 0.427, 0.5749], ["O", 0.6689, 0.6818, 0.3757], ["Sn", 0.5043, 0.7819, 0.0783], ["Ca", 0.8699, 0.3051, 0.0643], ["Sn", 0.5088, 0.7055, 0.318], ["O", 0.4996, 0.4571, 0.0171], ["Ca", 0.2356, 0.7886, 0.1054], ["Ca", 0.3525, 0.5174, 0.1629], ["O", 0.2677, 0.1246, 0.1004], ["O", 0.0532, 0.0783, 0.4818], ["O", 0.7223, 0.4206, 0.3722], ["O", 0.4759, 0.3795, 0.8026], ["Ca", 0.83, 0.4556, 0.5185], ["O", 0.6164, 0.8684, 0.9742], ["O", 0.0132, 0.4331, 0.9236], ["Sn", 0.8702, 0.5175, 0.8798], ["Ca", 0.6847, 0.258, 0.2785], ["O", 0.8314, 0.9039, 0.3198], ["O", 0.1957, 0.3569, 0.788], ["O", 0.5397, 0.0873, 0.008], ["Ca", 0.5745, 0.7371, 0.5685], ["Ca", 0.5605, 0.2653, 0.9517], ["O", 0.6563, 0.5561, 0.5677], ["Ca", 0.9735, 0.5836, 0.1122], ["O", 0.2203, 0.9293, 0.9541], ["O", 0.395, 0.701, 0.9663], ["Ca", 0.6577, 0.9994, 0.1224], ["O", 0.8116, 0.1097, 0.0832], ["O", 0.0435, 0.1694, 0.0139], ["O", 0.4605, 0.8355, 0.4331], ["O", 0.8546, 0.234, 0.8783], ["Sn", 0.8191, 0.7594, 0.3893], ["Ca", 0.9174, 0.0218, 0.2186], ["O", 0.5419, 0.5354, 0.247], ["O", 0.8518, 0.7498, 0.7473], ["O", 0.4971, 0.3163, 0.358], ["Sn", 0.1242, 0.0311, 0.06], ["O", 0.2089, 0.9641, 0.5961], ["Sn", 0.1535, 0.5281, 0.8729], ["Ca", 0.0033, 0.7912, 0.9007], ["O", 0.626, 0.6578, 0.0549], ["O", 0.5614, 0.0429, 0.5137], ["O", 0.1276, 0.7758, 0.7352], ["O", 0.8683, 0.6715, 0.952], ["O", 0.3937, 0.9143, 0.0935], ["Ca", 0.7602, 0.211, 0.7114], ["O", 0.7634, 0.446, 0.7711], ["Ca", 0.1889, 0.9728, 0.3751], ["Ca", 0.0168, 0.2859, 0.771], ["O", 0.6309, 0.8644, 0.7271], ["Ca", 0.7557, 0.0347, 0.4518], ["O", 0.4498, 0.6046, 0.4413], ["Ca", 0.1937, 0.3011, 0.0245], ["O", 0.8068, 0.4851, 0.0394], ["O", 0.603, 0.1359, 0.791], ["O", 0.5726, 0.8481, 0.231], ["O", 0.9431, 0.6772, 0.2896], ["Sn", 0.0655, 0.6312, 0.3978], ["O", 0.009, 0.5611, 0.7608], ["O", 0.7922, 0.9765, 0.8434], ["Sn", 0.9952, 0.2294, 0.4472], ["O", 0.8659, 0.1743, 0.3532], ["O", 0.3651, 0.7663, 0.6364], ["O", 0.942, 0.2963, 0.5942], ["O", 0.7426, 0.8446, 0.5253], ["Sn", 0.3725, 0.0356, 0.9839], ["O", 0.0194, 0.3977, 0.1469], ["O", 0.11, 0.9538, 0.2007], ["Ca", 0.4192, 0.9923, 0.6396], ["O", 0.975, 0.9525, 0.0055], ["O", 0.0193, 0.4571, 0.4102], ["Ca", 0.3463, 0.214, 0.2707], ["O", 0.0336, 0.0902, 0.7829], ["O", 0.3497, 0.2004, 0.9158], ["O", 0.9148, 0.6527, 0.5072], ["Sn", 0.9927, 0.6884, 0.6574], ["O", 0.3603, 0.0553, 0.3565], ["Sn", 0.801, 0.8932, 0.6774], ["Sn", 0.036, 0.0171, 0.6302], ["O", 0.9757, 0.8598, 0.6053]]}, "run_times": ["r²SCAN and HSE06 on the channel's crystal in our DFT code (8 atoms): 8 s on 16 vCPUs (Intel Xeon).", "melt, quench and vibrations of the glass with PET-MAD, 6 runs (110 atoms): 1,600 to 2,189 s each on 4 vCPUs (AMD EPYC).", "r²SCAN relaxation of the glass in our DFT code, 6 runs (110 atoms): 118 to 710 s each on 16 vCPUs (AMD EPYC, Intel Xeon).", "levels of the glass in our DFT code, once with HSE06 and twice with dielectric-dependent PBE0, 6 runs (110 atoms): 323 to 599 s each on 16 vCPUs (AMD EPYC).", "melt and quench of the insulator on the channel with PET-MAD, 10 runs (285 atoms): 646 to 2,252 s each on 16 vCPUs (AMD EPYC, Intel Xeon).", "r²SCAN relaxation of the stack in our DFT code, 10 runs (381 atoms): 249 to 651 s each on 16 vCPUs (AMD EPYC, Intel Xeon)."]}